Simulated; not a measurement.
{"formula": "Ca2CoSi", "space_group": "R3m", "property": "altermagnetism and spin splitting", "method": {"name": "r²SCAN+rVV10", "program": "dft", "known_error": "Its classing of a given order agreed with a second analysis for all 137 antiferromagnets in our tests, so it is as sure as the calculated order and structure."}, "notes": ["The remaining notes are on the crystal's structure and ground state.", "r²SCAN puts the magnetic metals Cr, Fe and Co too low in energy beside many of their compounds, so one that has been made can seem unstable, most of all where that element is among its competing phases."], "caution": "The crystal's structure or ground state is in some doubt; see the notes after the results.", "values": {"is_altermagnet": false, "largest_spin_moment_within_a_sphere_μB": 0.78}, "structure": {"cell": {"a": 3.949, "c": 22.751}, "sites": [["Ca", "3a", 0, 0, 0], ["Ca", "3a", 0, 0, 0.1737], ["Co", "3a", 0, 0, 0.4203], ["Si", "3a", 0, 0, 0.7536]], "relaxed_in": "r²SCAN+rVV10", "starting_structure": "a calculated one from the Alexandria database"}, "ground_state": {"method": "r²SCAN+rVV10", "program": "dft", "energy_above_hull_meV_per_atom": 159, "magnetic_order": "antiferromagnetic"}, "notes_on_the_results": {"notes": ["In the calculated order, spins are opposed in 2/3 of the Co–Co pairs at 3.95 Å. The real crystal's pattern can be another.", "It isn't an altermagnet, since a translation takes one spin's atoms to the other's, which makes the two spins' bands the same at every k-point. None of the orders that were searched is one.", "The remaining notes are on the crystal's structure and ground state.", "Only some starts reach its moments, and DFT often gives such a metal moments that the real one lacks, so this one's may not be real.", "In its magnetic order, a distortion strains the crystal by up to 0.3%, which is averaged out in the structure that is given."]}}